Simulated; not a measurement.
{"formula": "Bi1.75Ir0.25Te3", "space_group": "R-3m", "property": "random alloy", "of": {"alloy": "(Bi1-xIrx)2Te3", "x": 0.125}, "method": {"name": "r²SCAN+rVV10 on a special quasirandom cell of 60 atoms, at 0 K and without the entropy of mixing; the gap is HSE06's without spin–orbit coupling, from that cell's highest filled level to its lowest empty one", "program": "The DFT code, and icet 4.0 for the arrangement", "known_error": "In our tests on nine compounds of Pd, Pt or Ir without moments, none an oxide, fluoride or chloride, HSE06 missed the measured gap by 0.3 eV on average, either way."}, "notes": ["The gap is that of one small arrangement, whose outermost levels may lie on a few atoms, so it can differ in a larger cell.", "Spin–orbit coupling is left out, which may narrow the gap.", "The cell holds only 3 Ir atoms, so it is a rough stand-in for a random alloy.", "The distances are means over each shared site's 6 nearest atoms.", "The formation energy is relative to rhombohedral Bi, fcc Ir and trigonal Te."], "values": {"band_gap_eV": 0.94, "mixing_energy_meV_per_atom": 11.8, "interaction_parameter_eV_per_shared_site": 0.269, "formation_energy_eV_per_atom": -0.233, "density_g_per_cm3": 7.83, "volume_Å3_per_atom": 33.79, "volume_above_vegards_law_percent": 1.3, "mean_nearest_neighbour_distances_Å": {"Bi–Te": 3.16, "Ir–Te": 2.71}}, "structure": {"cell": {"a": 4.335, "c": 31.143}, "sites": [[{"Bi": 0.875, "Ir": 0.125}, "6c", 0, 0, 0.3974], ["Te", "3a", 0, 0, 0], ["Te", "6c", 0, 0, 0.2165]], "relaxed_in": "r²SCAN+rVV10", "starting_structure": "one between the relaxed Bi2Te3 and Ir2Te3, both begun in the structure of Bi2Te3, which is a measured one from the Crystallography Open Database"}, "ground_state": {"method": "r²SCAN+rVV10", "program": "dft", "energy_above_hull_meV_per_atom": 45}, "notes_on_the_results": {"notes": ["Among measured and predicted phases the hull is of another form of Bi2Te3 (R-3m), IrTe2 (C2/m) and BiIrTe (P2_13), and lies 33 meV per atom below the end members in this structure, from which the mixing energy is taken.", "Neither end member was found to have moments, and the cell was calculated without spin. Another cell, which was started with parallel spins on Ir, gave a mixing energy of 11.8 meV per atom, at x = 0.125.", "The structure is the supercell's average, in Bi2Te3's symmetry, and the atoms lie up to 0.59 Å from its sites. A learned potential took the relaxation's first steps, and DFT finished it."]}, "run_times": {"this_property": ["r²SCAN+rVV10 single point, 3 runs (5 atoms): from 4 s (100 k-points) to 9 s (64 k-points, spin-polarised) on 4 vCPUs, summing to 18 s.", "r²SCAN+rVV10 relaxation, 4 runs (5 atoms): from 3 s (64 k-points, 2 steps) to 19 s (338 k-points, 6 steps) on 4 vCPUs, summing to 34 s.", "r²SCAN+rVV10 single point with band energies, 2 runs (5 atoms, 144 k-points): 6 s (bands at 23 k-points) and 8 s (bands at 94 k-points) on 4 vCPUs (AMD EPYC).", "r²SCAN+rVV10+SOC single point with band energies (5 atoms, 100 k-points, bands at 6 k-points): 7 s on 4 vCPUs (AMD EPYC).", "r²SCAN+rVV10+SOC single point with band energies (5 atoms, 100 k-points, with a search for the band edges over many further k-points): 13 s on 16 vCPUs (AMD EPYC).", "The learned potential PET-MAD, first guess at the structure, which DFT may not use (5 atoms): 10 s on 4 vCPUs (Intel Xeon).", "r²SCAN+rVV10 single point, 10 runs: from 6 s (5 atoms, 392 k-points, light settings) to 25 s (5 atoms, 338 k-points, spin-polarised, light settings) on 4 vCPUs (Intel Xeon), summing to 2.2 min.", "r²SCAN+rVV10 single point, 4 runs: from 9 s (10 atoms, 196 k-points, spin-polarised, light settings) to 4.5 min (60 atoms, 48 k-points) on 16 vCPUs, summing to 6.8 min.", "r²SCAN+rVV10 relaxation, 5 runs: from 13 s (5 atoms, 800 k-points, 7 steps) to 12 min (60 atoms, 3×3×3 k-mesh, spin-polarised, 4 steps) on 16 vCPUs (Intel Xeon), summing to 21 min.", "r²SCAN+rVV10 relaxation, 5 runs (5 atoms): from 9 s (121 k-points, 7 steps) to 50 s (100 k-points, spin-polarised, 7 steps) on 4 vCPUs (Intel Xeon), summing to 2.3 min.", "r²SCAN+rVV10 relaxation (60 atoms, 3×3×3 k-mesh, spin-polarised, 4 steps): 8.3 min on 32 vCPUs (Intel Xeon).", "r²SCAN+rVV10 single point with band energies, 6 runs: from 11 s (5 atoms, 400 k-points, bands at 276 k-points) to 6.4 min (60 atoms, 12 k-points, bands at 37 k-points) on 16 vCPUs, summing to 24 min.", "The learned potential PET-OMat, relaxations of the shaken end members, with the choice of their supercell (60 atoms): 25 s on 4 vCPUs (Intel Xeon).", "icet and the learned potential PET-OMat, search for a special quasirandom structure, and its relaxation to start DFT from (60 atoms): 41 s on 4 vCPUs (Intel Xeon).", "r²SCAN+rVV10 relaxation, unconverged, 2 runs (60 atoms, 3×3×3 k-mesh, 6 steps): 11 min and 17 min (spin-polarised) on 16 vCPUs (Intel Xeon).", "HSE06 single point with band energies (60 atoms, 4 k-points, bands at 3 k-points): 4.2 min on 32 vCPUs (AMD EPYC).", "HSE06 single point (60 atoms, 4 k-points): 1.7 min on 32 vCPUs (AMD EPYC).", "Together these used 29 vCPU-hours.", "Of these, the runs added for a random alloy's supercell (methods run: r²SCAN+rVV10, a learned potential, HSE06) used 29 vCPU-hours.", "A calculation may also rest on runs that weren't added for it.", "Its runs, timed or not, include those on its pure end members."]}}